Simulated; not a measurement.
{"formula": "In6I5Cl", "space_group": "C2/m", "property": "relaxed structure and formation energy", "method": {"name": "r²SCAN+rVV10", "program": "our DFT code"}, "notes": ["The values with spin–orbit coupling rest on a further run, with no atom moved. All the others leave it out. In our tests on six compounds, our DFT code and VASP differed by 0.01 eV per atom on average in the coupling's effect on the formation energy.", "The hull is built from a list of measured and predicted phases of these elements, in the same method. Most of those were relaxed by a learned potential and then loosely by DFT, which in a few left the potential's cell as it was.", "A label such as In1 counts that element's sites, in the structure's order.", "The formation energy is relative to fcc In, solid I₂ and Cl₂ molecules.", "Our list of phases has no other structure of this formula, so none was compared."], "caution": "Some of these results are doubtful; see the notes after them.", "values": {"formation_energy_eV_per_atom": -0.542, "energy_above_hull_meV_per_atom": 61, "cohesive_energy_eV_per_atom": 2.58, "band_gap_eV": 0.85, "gap_is_direct": true, "least_direct_gap_eV": 0.85, "density_g_per_cm3": 5.11, "volume_Å3_per_atom": 36.83, "magnetic_order": "none", "formation_energy_with_spin_orbit_eV_per_atom": -0.527, "band_gap_with_spin_orbit_eV": 0.8, "least_direct_gap_with_spin_orbit_eV": 0.8, "dimensions_of_bonding": 3, "is_polar": false, "nearest_neighbours_Å": {"In–Cl": 3.11, "In–I": 3.28}, "neighbours": {"In1": "1 Cl at 3.15 Å, 5 I (2 at 3.28, 1 at 3.57 and 2 at 3.59 Å) and 1 In at 3.52 Å [InClI₅ octahedron, angles 77 to 121°]", "In2": "1 Cl at 3.11 Å, 5 I at 3.31 to 3.68 Å and 1 In at 3.57 Å [InClI₅ octahedron, uneven bonds, angles 75 to 116°]", "I1": "6 In (4 at 3.49 and 2 at 3.57 Å)", "I2": "6 In (2 at 3.31, 2 at 3.38 and 2 at 3.59 Å)", "I3": "6 In (2 at 3.28, 2 at 3.40 and 2 at 3.68 Å)", "Cl": "6 In (4 at 3.11 and 2 at 3.15 Å)"}, "lowest_mixture_of_other_formulas": [{"formula": "InI", "space_group": "Cmcm", "share_of_atoms": 0.833, "formation_energy_eV_per_atom": -0.522, "structure_is_from": "the Materials Project"}, {"formula": "In7Cl9", "space_group": "Pa-3", "share_of_atoms": 0.148, "formation_energy_eV_per_atom": -1.137, "structure_is_from": "the Materials Project"}, {"formula": "In", "share_of_atoms": 0.018}], "energy_above_that_mixture_meV_per_atom": 61}, "structure": {"cell": {"a": 7.511, "b": 15.915, "c": 8.234, "beta": 116.08}, "sites": [["In", "4i", 0.3131, 0, 0.7757], ["In", "8j", 0.2084, 0.3402, 0.7169], ["I", "2a", 0, 0, 0], ["I", "4g", 0, 0.3034, 0], ["I", "4h", 0, 0.1376, 0.5], ["Cl", "2d", 0, 0.5, 0.5]], "relaxed_in": "r²SCAN+rVV10", "before_relaxation": {"source": "a calculated one from the Alexandria database", "space_group": "C2/m", "cell": {"a": 8.441, "b": 14.757, "c": 8.481, "beta": 109.91}, "sites": [["In", "4i", 0.2698, 0, 0.7416], ["In", "8j", 0.237, 0.3419, 0.7397], ["I", "2a", 0, 0, 0], ["I", "4g", 0, 0.3217, 0], ["I", "4h", 0, 0.1614, 0.5], ["Cl", "2d", 0, 0.5, 0.5]]}}, "notes_on_the_results": {"notes": ["DFT reaches this structure both by itself and after a learned potential has taken the relaxation's first steps. No distortion of lower symmetry was looked for, except any that an order of spins or orbitals brings, so the crystal may be unstable against one.", "Through its 5 I and 1 Cl, each In shares edges with 12 In, and corners with 6 In (In–Cl/I–In 160 to 180°).", "No moments survive from a start with parallel spins.", "The band gap is direct, at Γ.", "At its size, the gap in r²SCAN+rVV10 is typically 20 to 40% too narrow, by our tests, and can be under half the real one."], "on_the_method": {"known_error": "On compounds with a large volume per atom in our tests, it missed measured formation enthalpies by 0.06 eV per atom and volumes by 1.7% on average. Its competing phases and elements may have used any of our builds. Put on one zero, their energies agreed within 0.13 meV per atom in nine of ten, but about one magnetic run in fifty ended in another state."}}, "run_times": {"relaxation_and_ground_state": ["The learned potential PET-MAD, first guess at the structure, which DFT may not use (12 atoms): 10 s on 4 vCPUs (AMD EPYC).", "Our DFT code, r²SCAN+rVV10 single point, 3 runs (12 atoms): from 13 s (36 k-points) to 49 s (3×3×3 k-mesh, spin-polarised) on 4 vCPUs (Intel Xeon), summing to 1.7 min.", "Our DFT code, r²SCAN+rVV10 relaxation, 5 runs (12 atoms): from 8 s (3×3×3 k-mesh, 8 steps) to 26 s (48 k-points, 7 steps) on 16 vCPUs, summing to 89 s.", "Our DFT code, r²SCAN+rVV10 single point with band energies, 2 runs (12 atoms, 60 k-points): 8 s (bands at 5 k-points) and 53 s (bands at 136 k-points) on 16 vCPUs.", "Our DFT code, r²SCAN+rVV10+SOC single point with band energies (12 atoms, 36 k-points, bands at 11 k-points): 34 s on 16 vCPUs (Intel Xeon).", "Together these used 57 vCPU-minutes."]}}